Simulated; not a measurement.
{"formula": "Li10Zn4O9", "space_group": "P4_2/nmc", "property": "elastic stiffness", "method": {"name": "r²SCAN, from the stresses under strains of about 1% with the atoms relaxed, at 0 K", "program": "dft", "known_error": "In our tests of r²SCAN on semiconductors and insulators without moments, the bulk modulus was typically 6% from the measured one (167 crystals), and the shear modulus 4%, mostly too high (57)."}, "notes": ["The constants are the independent ones, in Voigt's notation, with x along a and y in the plane of a and b.", "The first three moduli are a polycrystal's, as Hill's means of Reuss's and Voigt's bounds, and they give the sound speeds and the Debye temperature. The hydrostatic bulk modulus is a single crystal's, in the limit of zero pressure. The minimum conductivity is Cahill's estimate of what vibrations alone would carry in the same solid fully disordered, at high temperature, and isn't the crystal's.", "An elastically stable crystal can still have unstable vibrations.", "The remaining notes are on the crystal's structure and ground state.", "The gap in r²SCAN is typically 20 to 30% too narrow, by our tests."], "structure": {"origin_choice": 2, "cell": {"a": 9.666, "c": 4.624}, "sites": [["Li", "4d", 0.25, 0.25, 0.0794], ["Li", "16h", 0.0627, 0.1059, 0.5389], ["Zn", "8g", 0.25, 0.5883, 0.5184], ["O", "2a", 0.75, 0.25, 0.75], ["O", "8f", 0.5765, 0.4235, 0.25], ["O", "8g", 0.25, 0.0924, 0.3191]], "relaxed_in": "r²SCAN", "starting_structure": "a calculated one from the Materials Project"}, "values": {"bulk_modulus_GPa": 106, "shear_modulus_GPa": 62.2, "young_modulus_GPa": 156, "poisson_ratio": 0.25, "elastically_stable": true, "elastic_constants_GPa": {"C11": 194, "C12": 57.3, "C13": 68.4, "C33": 178, "C44": 70.2, "C66": 50.0}, "density_g_per_cm3": 3.65, "hydrostatic_bulk_modulus_GPa": 106, "bulk_modulus_bounds_GPa": [106, 106], "shear_modulus_bounds_GPa": [61.6, 62.8], "universal_anisotropy_index": 0.1, "bulk_over_shear_modulus": 1.7, "young_moduli_along_x_y_z_GPa": [161, 161, 140], "linear_compressibilities_along_x_y_z_per_TPa": [3.1, 3.1, 3.24], "longitudinal_sound_speed_km_per_s": 7.19, "transverse_sound_speed_km_per_s": 4.13, "mean_sound_speed_km_per_s": 4.58, "debye_temperature_K": 647, "minimum_lattice_thermal_conductivity_W_per_m_K": 1.9}, "ground_state": {"method": "r²SCAN", "program": "dft", "energy_above_hull_meV_per_atom": 0, "magnetic_order": "none"}, "run_times": {"this_property": ["r²SCAN relaxation in a fixed cell for the elastic constants, 5 runs (46 atoms, 63 k-points): from 10 s (1 step) to 32 s (5 steps) on 16 vCPUs (AMD EPYC), summing to 1.9 min."]}}